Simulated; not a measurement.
{"material": "amorphous Si₅₈Al₃₃Sr₉ oxide", "nominal_atomic_percent": {"Al": 12.02, "O": 63.57, "Si": 21.13, "Sr": 3.28}, "how_its_cells_were_made": "The learned potential PET-MAD-S 1.6 cooled 6 melts of about 99 atoms (starting temperature 3900 to 4400 K) at 86 to 97 K/ps, with its pressure corrected to DFT's, to 45% of their starting temperature, and then to 300 K in a few ps. VASP, in r²SCAN+rVV10 without spin, then relaxed each glass's atoms and volume at 0 K. Springs kept the hot anions from pairing. So fast a quench leaves more disorder than a real glass has, and the composition may really crystallise or unmix.", "cell": "Number 2 of 6. One cell's values scatter about the glass's.", "atoms_in_the_cell": {"Al": 12, "O": 63, "Si": 21, "Sr": 3}, "structure": {"method": "A learned potential's quench, last relaxed in r²SCAN+rVV10 by our DFT code.", "cubic_cell_side_angstrom": 11.169, "positions_angstrom": {"Al": [[5.69, 2.73, 7.4], [1.03, 5.44, 3.65], [7.37, 0.52, 7.91], [9.97, 1.84, 0.32], [1.24, 0.61, 7.04], [9.52, 10.98, 5.91], [5.67, 6.34, 8.22], [0.72, 10.87, 4.26], [3.17, 7.16, 9.28], [10.12, 1.58, 3.35], [5.91, 5.94, 0.11], [9.1, 10.57, 2.24]], "O": [[10.82, 0.48, 10.67], [1.11, 5.85, 1.94], [1.87, 3.91, 3.58], [4.97, 6.49, 9.84], [1.05, 2.31, 6.97], [3.08, 8.03, 2.48], [10.35, 10.84, 3.45], [7.4, 6.01, 8.36], [6.37, 4.27, 11.01], [7.52, 10.38, 3.07], [2.49, 2.04, 1.75], [3.5, 8.89, 9.07], [7.3, 6.85, 0.7], [4.78, 6.33, 1.4], [0.16, 2.82, 0.8], [4.65, 11.03, 10.26], [6.51, 8.7, 5.18], [1.44, 7.17, 8.8], [2.62, 6.81, 0.01], [0.34, 5.59, 10.56], [9.33, 3.67, 6.28], [7.37, 3.33, 4.51], [1.95, 1.77, 10.33], [2.53, 4.09, 8.48], [9.11, 1.35, 4.98], [6.44, 10.41, 7.17], [11.14, 8.16, 10.78], [9.6, 3.23, 3.16], [8.85, 9.56, 5.19], [9.76, 6.88, 1.56], [1.56, 7.02, 4.28], [5.93, 1.66, 8.76], [10.8, 5.18, 4.63], [7.99, 5.34, 2.79], [8.56, 2.66, 10.87], [1.89, 9.62, 4.11], [7.35, 11.09, 9.68], [9.86, 7.06, 8.94], [5.67, 7.87, 7.33], [9.46, 9.44, 1.0], [9.3, 1.07, 1.77], [9.03, 0.13, 7.54], [8.19, 8.4, 7.56], [1.03, 11.06, 8.58], [4.88, 11.03, 4.81], [3.73, 6.4, 7.7], [3.38, 1.75, 4.08], [4.23, 8.85, 0.39], [6.15, 1.62, 0.25], [0.24, 4.82, 7.22], [7.99, 7.87, 3.17], [2.15, 10.4, 10.85], [4.5, 2.1, 6.38], [0.5, 8.58, 2.21], [5.19, 4.44, 7.59], [0.79, 1.47, 3.72], [7.16, 2.98, 2.02], [9.31, 6.27, 6.5], [2.38, 4.17, 0.25], [7.28, 2.11, 6.81], [0.12, 10.98, 5.92], [2.72, 0.16, 6.22], [2.66, 4.42, 6.14]], "Si": [[1.69, 8.24, 3.26], [3.6, 9.79, 10.39], [1.19, 0.34, 10.11], [1.49, 3.81, 7.2], [7.7, 9.12, 4.15], [8.31, 2.64, 5.65], [3.74, 7.48, 1.13], [7.13, 2.98, 0.37], [3.91, 0.96, 5.44], [3.57, 4.82, 7.43], [10.24, 5.01, 6.09], [1.56, 5.54, 0.46], [8.2, 6.75, 2.01], [6.79, 8.89, 6.81], [8.66, 6.84, 7.85], [10.53, 8.22, 1.13], [5.99, 0.71, 10.09], [0.15, 6.94, 9.68], [8.11, 3.78, 3.09], [2.12, 2.4, 3.3], [1.72, 2.71, 0.46]], "Sr": [[3.78, 9.02, 6.01], [9.49, 9.83, 9.51], [5.66, 0.92, 2.79]]}}, "density": {"method": "The volume that VASP's r²SCAN+rVV10 gave after the learned potential's quench.", "known_error": "It was 4% from the measured density (root mean square) in 45 oxide glasses and dense films.", "g_per_cm3": 2.6}, "thermal_conductivity": {"method": "Calculated by the harmonic theory of Allen and Feldman, in r²SCAN+rVV10 without spin, by our plane-wave PAW DFT code. That relaxed the cell's atoms again at its volume, to 0.003 eV/Å, and found its force constants by perturbation theory, at 500 eV and Γ. They were interpolated to 4×4×4 wavevectors, with the long-ranged forces of the Born charges. A mode's diffusivity sums its couplings to the others by the heat flux, and we gave that sum's delta function a Gaussian's standard deviation of 1.5 meV, which is four spacings of the lower half of the modes. The modes have Bose–Einstein statistics, and the structure is frozen at every temperature. Anharmonicity, the long free paths of sound waves, any electrons' heat and a film's interfaces are left out.", "known_error": "It usually reads low, and it failed its check on films. For about 55 bulk oxide glasses at room temperature, it gave a median 0.8 of the measured value, and 0.65 to 1.1 for eight in ten. About a quarter of those were measured as diffusivities, which we multiplied by our own heat capacities. For 19 oxide and nitride films the median was 0.8 too, but that range was 0.5 to 1.6, and it predicted the changes between one laboratory's films no better than assuming none. In–Zn and In–Ga–Zn oxides read 0.45 to 0.75, and no oxide of Hf or Zr could be checked. Other temperatures are nearly unchecked, and the cold values can be much lower still, as Si₃N₄'s was at 100 K.", "at_300_k_w_per_m_k": 0.896, "along_x_y_and_z_at_300_k_w_per_m_k": [0.89, 0.936, 0.861], "by_temperature_w_per_m_k": {"100 K": 0.428, "150 K": 0.607, "200 K": 0.734, "250 K": 0.826, "300 K": 0.896, "400 K": 0.99, "500 K": 1.05, "600 K": 1.09}}, "dielectric_response": {"method": "Perturbation theory in r²SCAN+rVV10 by our DFT code, on a shifted 2×2×2 mesh, with the ions' part from the harmonic modes at Γ. One soft mode can dominate that part in a cell.", "known_error": "These weren't themselves checked against measurements. In 356 oxide cells both constants were a median 2% above those of a method in VASP, whose static constant erred by about 25% against measured oxides. That one was 1.6 to 1.8 times too high for five of nine films with much La or Zr, and only 0.4 to 0.6 of the four highest measured constants, those of Nb₂O₅, SrTa₂O₆, LaLuO₃ and a bismuth borate.", "electronic_dielectric_constant": 2.34, "static_dielectric_constant": 6.39, "mean_born_charges_e": {"Al": 2.67, "O": -1.66, "Si": 3.1, "Sr": 2.47}}, "run_times": ["r²SCAN+rVV10 relaxation, perturbation theory with a field and Allen–Feldman sums in our DFT code (99 atoms): 384 s on 16 vCPUs (AMD EPYC)."]}